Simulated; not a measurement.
{"formula": "YbNi2H6", "space_group": "P6/mmm", "property": "band gap", "method": {"name": "HSE06, without phonons or spin–orbit coupling", "program": "dft", "known_error": "In our tests HSE06 closed several narrow gaps, of up to 0.3 eV, and an optical one of 0.75 eV. A zero can also be false where the real crystal has a lower symmetry."}, "notes": ["The remaining notes are on the crystal's structure and ground state.", "r²SCAN binds trivalent Yb too weakly, by about 0.6 eV for each Yb atom beyond its usual error, and divalent YbCl₂ by 0.4, in our tests against measurement. It also puts Yb's filled 4f levels too high, which narrows the gap of a compound of divalent Yb or closes it."], "caution": "Some of these results are doubtful; see the notes after them.", "values": {"band_gap_eV": 0.0}, "structure": {"cell": {"a": 4.359, "c": 4.114}, "sites": [["Yb", "1a", 0, 0, 0], ["Ni", "2d", "1/3", "2/3", 0.5], ["H", "6i", 0.5, 0, 0.2545]], "relaxed_in": "r²SCAN", "starting_structure": "a guess, made by putting other elements into another crystal's structure, and relaxing or resizing it with learned potentials"}, "ground_state": {"method": "r²SCAN", "program": "dft", "energy_above_hull_meV_per_atom": 0, "band_gap_eV": 0.0, "band_gap_with_spin_orbit_eV": 0.0, "magnetic_order": "antiferromagnetic"}, "notes_on_the_results": {"notes": ["HSE06 loses the moments that r²SCAN has, so its result is for a state without any.", "The remaining notes are on the crystal's structure and ground state.", "DFT often gives a metal weak moments that the real one lacks, so this one's may not be real.", "Spin–orbit coupling takes the ground state's density of states at the Fermi level from 0.47 to 0.58 per eV per atom."]}, "run_times": {"this_property": ["HSE06 single point with band energies (18 atoms, 108 k-points, bands at 7 k-points, spin-polarised): 11 min on 16 vCPUs (Intel Xeon).", "PBEsol+U single point (18 atoms, 18 k-points, spin-polarised): 12 s on 4 vCPUs (Intel Xeon).", "HSE06 single point (18 atoms, 108 k-points, spin-polarised): 3.8 min on 16 vCPUs (Intel Xeon).", "Together these used 4.0 vCPU-hours."]}}